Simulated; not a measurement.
{"formula": "BaPt2Al2", "space_group": "P2_1/c", "property": "electric field gradients and quadrupole couplings", "method": {"name": "r²SCAN", "program": "dft", "known_error": "These runs use's own PAW data, which differ from the ground state's."}, "notes": ["The gradients are for atoms at rest. Vzz is the tensor's principal value of largest size. A coupling is the size of eQVzz/h, for the isotope's tabulated quadrupole moment Q (Stone, IAEA, INDC(NDS)-0833, 2021). A site's number counts its element's sites in the structure's order.", "Spin–orbit coupling is left out, which can move the gradients at and beside Pt. In our tests it moved some heavy elements' by next to nothing, and Bi's in Bi₂Se₃ by over half."], "caution": "Some of these results are doubtful; see the notes after them.", "structure": {"cell": {"a": 8.472, "b": 6.605, "c": 8.218, "beta": 95.37}, "sites": [["Ba", "4e", 0.2339, 0.1086, 0.0007], ["Pt", "4e", 0.1421, 0.6694, 0.1713], ["Pt", "4e", 0.3741, 0.6013, 0.8904], ["Al", "4e", 0.0753, 0.5793, 0.8744], ["Al", "4e", 0.4367, 0.6492, 0.1871]], "relaxed_in": "r²SCAN", "starting_structure": "a calculated one from the Open Quantum Materials Database"}, "values": {"sites": {"Ba": {"Vzz_1e21_V_per_m2": 9.13, "asymmetry": 0.95, "isotope": "137Ba", "quadrupole_coupling_size_MHz": 52.1, "highest_NQR_line_MHz": 29.7}, "Pt1": {"Vzz_1e21_V_per_m2": 34.9, "asymmetry": 0.52, "Vzz_axis": "at 81° to its shortest bond (to Al)"}, "Pt2": {"Vzz_1e21_V_per_m2": -11.8, "asymmetry": 0.68, "Vzz_axis": "at 50° to its shortest bond (to Al)"}, "Al1": {"Vzz_1e21_V_per_m2": 3.52, "asymmetry": 0.71, "isotope": "27Al", "quadrupole_coupling_size_MHz": 12.5, "highest_NQR_line_MHz": 3.46}, "Al2": {"Vzz_1e21_V_per_m2": 4.75, "asymmetry": 0.82, "isotope": "27Al", "quadrupole_coupling_size_MHz": 16.8, "highest_NQR_line_MHz": 4.59}}}, "ground_state": {"method": "r²SCAN", "program": "dft", "energy_above_hull_meV_per_atom": 0, "magnetic_order": "none"}, "notes_on_the_results": {"notes": ["By Löwdin's projections in the DFT code, Pt1's d orbitals hold 9.10 electrons, and dxy + dx²−y² − (dxz + dyz)/2 − dz² is −0.15, with z along the axis of Vzz; Pt2's d orbitals hold 9.06 electrons, and dxy + dx²−y² − (dxz + dyz)/2 − dz² is +0.07, with z along the axis of Vzz. These counts move charge from anions to cations, so they compare only between sites with like neighbours, and to about 0.03 electron. A positive imbalance makes Vzz more positive, but uneven p orbitals, which aren't counted, often outweigh it.", "The gradient at Pt1 and Pt2 is what is left of large parts that cancel.", "At Ba, Al1 and Al2, a coarser mesh of k-points may change the gradient by up to a quarter, or by 0.04 × 10²¹ V/m² where it is small.", "We haven't compared a gradient at Pt1 and Pt2 with measurement, so the known error doesn't cover it.", "Where the asymmetry is near 1, Vzz's sign and axis say little."]}, "run_times": {"this_property": ["r²SCAN single point with electric field gradients (20 atoms, 420 k-points): 1.7 min on 16 vCPUs (Intel Xeon).", "r²SCAN single point with electric field gradients on a coarser k-mesh as a check (20 atoms, 200 k-points): 2.3 min on 4 vCPUs (Intel Xeon).", "r²SCAN single point (20 atoms, 200 k-points): 27 s on 16 vCPUs (AMD EPYC).", "Together these used 44 vCPU-minutes."]}}